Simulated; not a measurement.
{"formula": "Ba8SrGa2", "space_group": "C2/m", "property": "relaxed structure and formation energy", "method": {"name": "r²SCAN", "program": "dft", "known_error": "On alloys and other crystals with few anions or none in our tests, it missed measured formation enthalpies by 0.05 eV per atom and volumes by 1.5% on average. Its competing phases and elements may have used any of our builds. Put on one zero, their energies agreed within 0.13 meV per atom in nine of ten, but about one magnetic run in fifty ended in another state."}, "notes": ["The hull is built from a list of measured and predicted phases of these elements, in the same method. Most of those were relaxed by a learned potential and then loosely by DFT, which in a few left the potential's cell as it was.", "The states at the Fermi level are averaged over about 0.1 eV.", "A label such as Ba1 counts that element's sites, in the structure's order.", "The formation energy is relative to bcc Ba, fcc Sr (ferromagnetic in r²SCAN, unlike the real metal; the moments lower that metal by about 8 meV per Sr atom) and α-Ga.", "Our list of phases has no other structure of this formula, so none was compared."], "caution": "Some of these results are doubtful; see the notes after them.", "structure": {"cell": {"a": 22.386, "b": 5.549, "c": 9.892, "beta": 113.28}, "sites": [["Ba", "4i", 0.1117, 0, 0.4934], ["Ba", "4i", 0.187, 0, 0.9724], ["Ba", "4i", 0.3069, 0, 0.6972], ["Ba", "4i", 0.4442, 0, 0.2634], ["Sr", "2a", 0, 0, 0], ["Ga", "4i", 0.3031, 0, 0.3134]], "relaxed_in": "r²SCAN", "before_relaxation": {"source": "a calculated one from the Alexandria database", "space_group": "C2/m", "cell": {"a": 22.334, "b": 5.717, "c": 9.425, "beta": 112.34}, "sites": [["Ba", "4i", 0.1063, 0, 0.4985], ["Ba", "4i", 0.1846, 0, 0.9737], ["Ba", "4i", 0.307, 0, 0.69], ["Ba", "4i", 0.4522, 0, 0.2518], ["Sr", "2a", 0, 0, 0], ["Ga", "4i", 0.31, 0, 0.3093]]}}, "values": {"formation_energy_eV_per_atom": -0.155, "energy_above_hull_meV_per_atom": 41, "cohesive_energy_eV_per_atom": 2.32, "band_gap_eV": 0.0, "states_at_fermi_level_per_eV_per_atom": 0.71, "unenhanced_sommerfeld_coefficient_mJ_per_K2_per_mol_of_atoms": 1.68, "density_g_per_cm3": 3.9, "volume_Å3_per_atom": 51.31, "magnetic_order": "ferromagnetic", "kind_of_order_is_decided_in_this_method": false, "net_moment_μB_per_formula_unit": 1.62, "dimensions_of_bonding": 3, "is_polar": false, "nearest_neighbours_Å": {"Ba–Ga": 3.35, "Ba–Sr": 4.3}, "neighbours": {"Ba1": "2 Ga at 3.48 Å (106° apart), 8 Ba at 4.02 to 4.49 Å and 1 Sr at 4.52 Å", "Ba2": "3 Ga (1 at 3.35 and 2 at 4.03 Å), 8 Ba at 3.84 to 4.52 Å and 1 Sr at 4.30 Å", "Ba3": "3 Ga (2 at 3.68 and 1 at 3.76 Å) and 8 Ba at 4.02 to 4.64 Å", "Ba4": "1 Ga at 3.39 Å, 7 Ba at 4.04 to 4.49 Å and 2 Sr at 4.31 Å", "Sr": "8 Ba (2 at 4.30, 4 at 4.31 and 2 at 4.52 Å)", "Ga": "9 Ba at 3.35 to 4.03 Å"}, "lowest_mixture_of_other_formulas": [{"formula": "Ba13Sr2", "space_group": "P-1", "share_of_atoms": 0.61, "formation_energy_eV_per_atom": -0.022, "structure_is_from": "Alexandria"}, {"formula": "Ba8Ga7", "space_group": "P2_13", "share_of_atoms": 0.372, "formation_energy_eV_per_atom": -0.468, "structure_is_from": "the Materials Project"}, {"formula": "Sr8Ga7", "space_group": "P2_13", "share_of_atoms": 0.018, "formation_energy_eV_per_atom": -0.481, "structure_is_from": "the Materials Project"}], "energy_above_that_mixture_meV_per_atom": 41}, "notes_on_the_results": {"notes": ["DFT reaches this structure both by itself and after a learned potential has taken the relaxation's first steps. No distortion of lower symmetry was looked for, except any that an order of spins or orbitals brings, so the crystal may be unstable against one.", "The magnetic order is undecided, since a rougher run with opposed spins, which are slight within the atomic spheres, ended near or below parallel spins and wasn't followed up. DFT often gives a metal weak moments that the real one lacks, so this one's may not be real."]}, "run_times": {"relaxation_and_ground_state": ["The learned potential PET-MAD, first guess at the structure, which DFT may not use (11 atoms): 15 s on 4 vCPUs (AMD EPYC).", "r²SCAN single point, 3 runs (11 atoms): from 20 s (60 k-points, light settings) to 84 s (16 k-points, spin-polarised) on 4 vCPUs (AMD EPYC), summing to 2.4 min.", "r²SCAN single point, 9 runs (spin-polarised, light settings): from 17 s (11 atoms, 60 k-points) to 78 s (22 atoms, 32 k-points) on 16 vCPUs (AMD EPYC), summing to 5.7 min.", "r²SCAN relaxation, 6 runs (11 atoms): from 10 s (80 k-points, 2 steps) to 78 s (80 k-points, spin-polarised, 8 steps) on 16 vCPUs, summing to 4.2 min.", "r²SCAN single point with band energies (11 atoms, 160 k-points, bands at 112 k-points, spin-polarised): 92 s on 16 vCPUs (AMD EPYC).", "Together these used 3.2 vCPU-hours."]}}